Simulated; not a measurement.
{"property": "adsorption energy", "adsorbate": "O2", "adsorbate_name": "oxygen", "adsorbate_formula": "O2", "surface": "bare Nb(110)", "series": ["Adsorption of oxidants on bare Nb(110), changing the oxidant", "Adsorption of O2 on the close-packed faces of bare metals, changing the metal"], "definition": "The energy of the slab with one adsorbate, less those of the relaxed clean slab and the free adsorbate, so that a negative one means binding. It has no zero-point, thermal or spin–orbit term.", "method": "Plane-wave PAW DFT, with a dipole correction and Gaussian smearing of 0.2 eV, extrapolated to none. r²SCAN+rVV10 relaxed the slabs at a cutoff of 570 eV with a Γ-centred 3×3 mesh. rev-vdW-DF2, vdW-DF2 and RPBE each relaxed the lowest structure and its references again, with no search of its own (so a looser form may be lower in it) and with the slab scaled to its own lattice, at 510 eV (570 for vdW-DF2). The free adsorbate is in a box, at Γ with 0.01 eV of smearing. The DFT code's cutoffs are the middle of a smooth edge, and its single points have its search for lower electronic states. The slab's runs have no spin, and that with the adsorbate was tested for a magnetic state.", "slab": "The slab was cut from the bulk crystal, with 4 atomic layers. The lowest 2 are held at the bulk's places. Its cell has 64 Nb, and one adsorbate on one side, which is 0.81 per nm².", "search": "The learned potential PET-MAD with D3 and another learned potential proposed poses from 208 starts and 24 further moves. DFT took a few steps in 6 trials, and went on to relax 3. The search was for the whole molecule, and didn't look for its reactions, whose products may lie much lower. Starts were put in contact, so a barrier may lie between the gas and a structure here.", "known_errors": "Against 21 measured energies of atoms, CH₃, CO and NO on late transition metals, most at a higher coverage than ours, r²SCAN+rVV10 failed our check. It missed them by 0.55 eV on average (23% of their mean), always binding too strongly, and changes between like cases by 0.14 eV (38%). The other methods' errors in the energies were 20% in rev-vdW-DF2, 8% in vdW-DF2 and 8% in RPBE. For CO and NO alone r²SCAN+rVV10's error was 51%, and it put CO on another site on 4 of 5 metals where it is measured on top. Against the RPA on its own structures, on Cu, Ru, Mo and TiN, r²SCAN+rVV10 bound molecules more strongly by 0.42 eV on average (44%, in 38 cases), and atoms and radicals by 0.45 eV (12%, in 17). rev-vdW-DF2 did so by 21% and 13%. In 70 random cases, two searches that were at least as thorough as this one differed by over 0.05 eV in five (by up to 1.2 eV, or about 50%), and in a sixth only one of them found a minimum with the molecule whole. So a lower structure is missed in a few per cent or more. In 25 cases, 1.3 to 2 times the area moved the energy by 0.02 eV on average (1%), and 0.19 at most. On ten metallic faces two more held layers moved CO's and O's energies by 0.06 eV on average (2%), and by 0.13 at most.", "outcome": "No start stayed whole when DFT relaxed it, even one that began with no bond to the surface, so there is no value for the whole adsorbate. The rest is for the lowest product of those starts or of the same at other sites, which needn't be the lowest that there is.", "energy_of_that_product_eV": {"r²SCAN+rVV10": -10.28, "rev-vdW-DF2": -9.74, "vdW-DF2": -9.8, "RPBE": -8.92}, "agreement": "The 4 functionals agree on the sign. They span 1.36 eV, or 13% of r²SCAN+rVV10's value.", "in_r²SCAN+rVV10": {"geometry": {"about": "A bond here is a distance within 0.4 Å of the sum of two covalent radii, or 0.3 Å with H.", "binding": "It is split into 2 × O (bonded to the surface's Nb). Within the adsorbate 1 O–O bond opened.", "bonds_to_the_surface": {"adsorbate O to surface Nb": {"ang": [2.01, 2.02, 2.04, 2.04, 2.08, 2.09], "bond_index_ICOBI": [0.65, 0.64, 0.62, 0.61, 0.53, 0.49]}}, "height_of_its_lowest_O_over_the_outermost_Nb_ang": 1.12, "largest_move_in_the_slab_but_for_H_ang": {"Nb": 0.34}, "shortest_distance_to_its_periodic_images_ang": 8.39}, "rVV10's_term_within_the_whole_eV": -0.16, "bader_charges_e": {"net_on_the_adsorbate's_atoms": -2.46, "at_its_closest_bonds_before_and_after": {"adsorbate O": [0.0, -1.23], "surface Nb": [-0.11, 0.83]}}, "dipole_of_the_free_adsorbate_debye": 0.0, "work_function_clean_and_covered_eV": [4.67, 4.6], "d_band_centre_of_the_clean_site_from_the_fermi_level_eV": {"Nb": 0.98}, "moments_muB": {"free_adsorbate": 2.0, "clean_slab": 0.0, "slab_with_the_adsorbate": 0.0, "of_which_on_the_adsorbate_by_hirshfeld": 0.0}, "structure": {"about": "In Å, from the slab's nearest atom, with z along the outward normal.", "cell_ang": [[11.411, 0.0, 0.0], [-3.804, 10.758, 0.0], [0.0, 0.0, 24.0]], "adsorbate": ["O -0.40 -1.71 0.99", "O -1.46 1.12 0.96"], "nearest_atoms_of_the_slab": ["Nb 0.00 0.00 0.00", "Nb -1.90 -2.48 -0.11", "Nb -1.07 2.81 -0.10", "Nb -2.97 0.29 -0.12", "Nb 1.09 -2.73 -0.07", "Nb -4.03 2.95 -0.22", "Nb -2.00 1.51 -2.40", "Nb -1.02 -1.18 -2.38", "Nb -1.07 -5.21 -0.24", "Nb 1.80 2.84 -0.22"]}}, "as_the_other_functionals_relaxed_it": {"rev-vdW-DF2": {"lattice_longer_by_percent": 0.0, "bond_from_its_O_to_Nb_ang": 2.03}, "vdW-DF2": {"lattice_longer_by_percent": 2.6, "bond_from_its_O_to_Nb_ang": 2.06}, "RPBE": {"lattice_longer_by_percent": 1.1, "bond_from_its_O_to_Nb_ang": 2.04}}, "orbital_levels_from_the_vacuum_eV": {"about": "An empty level within 1.2 eV of the vacuum is left out.", "r²SCAN+rVV10": {"free_adsorbate": {"highest_filled": -7.38, "lowest_empty": -3.94}}}, "runs_below": "They are those on the slab with its adsorbate, and any that ran out of memory. The references' had like inputs, and are left out with their warnings. The first steps were stopped after six on purpose, which the DFT code can call a failure.", "run_times": ["relaxations with a learned potential, and not DFT (66 atoms): 7 s on one shared H100.", "search for poses with the learned potential PET-MAD-S 1.6.0 and D3 (66 atoms): 292 s on 16 vCPUs (AMD EPYC).", "r²SCAN+rVV10 first steps from several poses in the DFT code, 2 runs (66 atoms): 478 to 1,915 s each on 16 vCPUs (AMD EPYC, Intel Xeon).", "r²SCAN+rVV10 relaxation, 3 runs (66 atoms): 1,119 to 1,590 s each on 16 vCPUs (Intel Xeon).", "r²SCAN+rVV10 single point (66 atoms): 938 s on 16 vCPUs (Intel Xeon).", "rev-vdW-DF2 relaxation (66 atoms): 288 s on 8 vCPUs (Intel Xeon).", "rev-vdW-DF2 single point (66 atoms): 160 s on 8 vCPUs (Intel Xeon).", "vdW-DF2 relaxation (66 atoms): 314 s on 8 vCPUs (Intel Xeon).", "vdW-DF2 single point (66 atoms): 150 s on 8 vCPUs (Intel Xeon).", "RPBE relaxation (66 atoms): 430 s on 8 vCPUs (Intel Xeon).", "RPBE single point (66 atoms): 110 s on 8 vCPUs (Intel Xeon)."]}